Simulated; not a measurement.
{"series": "Dopants on 3.12% of the W sites of 2H-WS₂ (5.7×10²⁰ cm⁻³)", "what_changes": "the dopant", "about": "These values are gathered from the members' own records, and the series may have further members that aren't given here. A pair of members is compared in the methods that have both. The methods disagree on it if two put it in opposite orders, each by more than any stated margin, and it's otherwise too close to tell if one is within that margin. Signs are counted likewise. A percentage is null where the mean size is within the margin. Agreement between methods doesn't show that they're right.", "quantities": [{"quantity": "free electrons for each dopant, with holes negative", "methods_and_checks": ["Plane-wave PAW calculations in VASP 6.6.1 (our patched build) of ordered supercells with the undoped lattice, on r²SCAN's structures (with rVV10 in a layered host), with no spin–orbit coupling. Our own script unfolds their bands onto the host's."], "members": [{"member": "V", "HSE06": -1.0, "r²SCAN": -1.0, "TASK": -1.0, "LAK": -1.0}, {"member": "Nb", "HSE06": -1.0, "r²SCAN": -1.0, "TASK": -1.0, "LAK": -1.0}, {"member": "Ta", "HSE06": -1.0, "r²SCAN": -1.0, "TASK": -1.0, "LAK": -1.0}], "agreement": {"margin": 0.15, "all methods": {"on_each_member's_sign": {"agree": 3, "disagree": 0}, "on_each_pair's_order": {"agree": 0, "disagree": 0, "too_close_to_tell": 3}}, "r²SCAN against HSE06": {"on_each_member's_sign": {"agree": 3, "disagree": 0}, "on_each_pair's_order": {"agree": 0, "disagree": 0, "too_close_to_tell": 3}, "mean_difference": 0.0, "mean_absolute_difference_as_percent_of_the_mean_size": 0.0, "mean_absolute_difference_in_changes_between_members_as_percent_of_their_mean_size": null}, "TASK against HSE06": {"on_each_member's_sign": {"agree": 3, "disagree": 0}, "on_each_pair's_order": {"agree": 0, "disagree": 0, "too_close_to_tell": 3}, "mean_difference": 0.0, "mean_absolute_difference_as_percent_of_the_mean_size": 0.0, "mean_absolute_difference_in_changes_between_members_as_percent_of_their_mean_size": null}, "LAK against HSE06": {"on_each_member's_sign": {"agree": 3, "disagree": 0}, "on_each_pair's_order": {"agree": 0, "disagree": 0, "too_close_to_tell": 3}, "mean_difference": 0.0, "mean_absolute_difference_as_percent_of_the_mean_size": 0.0, "mean_absolute_difference_in_changes_between_members_as_percent_of_their_mean_size": null}}}, {"quantity": "the change in the gap between the host's band edges, at the undoped lattice, in eV", "methods_and_checks": ["Plane-wave PAW calculations in VASP 6.6.1 (our patched build) of ordered supercells with the undoped lattice, on r²SCAN's structures (with rVV10 in a layered host), with no spin–orbit coupling. Our own script unfolds their bands onto the host's. None of these functionals has the carriers' dynamical screening, which narrows a real doped crystal's gap, and only the hybrid has part of their exchange. The gap's narrowing by carriers missed our check: for Si in β-Ga₂O₃ and Zn in GaAs, HSE06 gave only about 12% of that inferred from measurements, and the meta-GGAs about 5%. For 11 isovalent dopants in tetrahedral hosts and In₂O₃, HSE06's change of gap, with the lattice free, always had the measured sign, and a median error of 0.02 eV, or 18% (15 to 34% in the meta-GGAs). It missed our check on the differences between one host's dopants. The array's shape matters. For 147 dopants in two shapes of cell, scaled to one concentration, r²SCAN's change of gap differed by a median of 0.012 eV (28% of it), and for one in ten by over 0.04 eV, or more than its own size. The edges are the host's own, at Γ and at 0.53 of the way from Γ to K, and each is the mean of any states that the dopant splits, at one k-point of the cell. Its own states, a split-off one or another valley may lie further into the gap."], "members": [{"member": "V", "HSE06": -0.094, "r²SCAN": -0.042, "TASK": -0.054, "LAK": -0.048}, {"member": "Nb", "HSE06": -0.087, "r²SCAN": -0.034, "TASK": -0.045, "LAK": -0.039}, {"member": "Ta", "HSE06": -0.088, "r²SCAN": -0.036, "TASK": -0.048, "LAK": -0.041}], "agreement": {"margin": 0.01, "all methods": {"on_each_member's_sign": {"agree": 3, "disagree": 0}, "on_each_pair's_order": {"agree": 0, "disagree": 0, "too_close_to_tell": 3}}, "r²SCAN against HSE06": {"on_each_member's_sign": {"agree": 3, "disagree": 0}, "on_each_pair's_order": {"agree": 0, "disagree": 0, "too_close_to_tell": 3}, "mean_difference": 0.0523, "mean_absolute_difference_as_percent_of_the_mean_size": 58.4, "mean_absolute_difference_in_changes_between_members_as_percent_of_their_mean_size": null}, "TASK against HSE06": {"on_each_member's_sign": {"agree": 3, "disagree": 0}, "on_each_pair's_order": {"agree": 0, "disagree": 0, "too_close_to_tell": 3}, "mean_difference": 0.0407, "mean_absolute_difference_as_percent_of_the_mean_size": 45.4, "mean_absolute_difference_in_changes_between_members_as_percent_of_their_mean_size": null}, "LAK against HSE06": {"on_each_member's_sign": {"agree": 3, "disagree": 0}, "on_each_pair's_order": {"agree": 0, "disagree": 0, "too_close_to_tell": 3}, "mean_difference": 0.047, "mean_absolute_difference_as_percent_of_the_mean_size": 52.4, "mean_absolute_difference_in_changes_between_members_as_percent_of_their_mean_size": null}}}, {"quantity": "the change in the gap once the lattice is free, in eV", "methods_and_checks": ["Plane-wave PAW calculations in VASP 6.6.1 (our patched build) of ordered supercells with the undoped lattice, on r²SCAN's structures (with rVV10 in a layered host), with no spin–orbit coupling. Our own script unfolds their bands onto the host's. None of these functionals has the carriers' dynamical screening, which narrows a real doped crystal's gap, and only the hybrid has part of their exchange. The gap's narrowing by carriers missed our check: for Si in β-Ga₂O₃ and Zn in GaAs, HSE06 gave only about 12% of that inferred from measurements, and the meta-GGAs about 5%. For 11 isovalent dopants in tetrahedral hosts and In₂O₃, HSE06's change of gap, with the lattice free, always had the measured sign, and a median error of 0.02 eV, or 18% (15 to 34% in the meta-GGAs). It missed our check on the differences between one host's dopants. The array's shape matters. For 147 dopants in two shapes of cell, scaled to one concentration, r²SCAN's change of gap differed by a median of 0.012 eV (28% of it), and for one in ten by over 0.04 eV, or more than its own size. The edges are the host's own, at Γ and at 0.53 of the way from Γ to K, and each is the mean of any states that the dopant splits, at one k-point of the cell. Its own states, a split-off one or another valley may lie further into the gap. To that is added the undoped host's change of gap, in r²SCAN+rVV10, under the strain that would free the doped cell."], "members": [{"member": "V", "HSE06": -0.131, "r²SCAN": -0.079, "TASK": -0.092, "LAK": -0.085}, {"member": "Nb", "HSE06": -0.125, "r²SCAN": -0.072, "TASK": -0.083, "LAK": -0.076}, {"member": "Ta", "HSE06": -0.126, "r²SCAN": -0.073, "TASK": -0.085, "LAK": -0.078}], "agreement": {"margin": 0.01, "all methods": {"on_each_member's_sign": {"agree": 3, "disagree": 0}, "on_each_pair's_order": {"agree": 0, "disagree": 0, "too_close_to_tell": 3}}, "r²SCAN against HSE06": {"on_each_member's_sign": {"agree": 3, "disagree": 0}, "on_each_pair's_order": {"agree": 0, "disagree": 0, "too_close_to_tell": 3}, "mean_difference": 0.0527, "mean_absolute_difference_as_percent_of_the_mean_size": 41.4, "mean_absolute_difference_in_changes_between_members_as_percent_of_their_mean_size": null}, "TASK against HSE06": {"on_each_member's_sign": {"agree": 3, "disagree": 0}, "on_each_pair's_order": {"agree": 0, "disagree": 0, "too_close_to_tell": 3}, "mean_difference": 0.0407, "mean_absolute_difference_as_percent_of_the_mean_size": 31.9, "mean_absolute_difference_in_changes_between_members_as_percent_of_their_mean_size": null}, "LAK against HSE06": {"on_each_member's_sign": {"agree": 3, "disagree": 0}, "on_each_pair's_order": {"agree": 0, "disagree": 0, "too_close_to_tell": 3}, "mean_difference": 0.0477, "mean_absolute_difference_as_percent_of_the_mean_size": 37.4, "mean_absolute_difference_in_changes_between_members_as_percent_of_their_mean_size": null}}}, {"quantity": "the Fermi level's depth into the valence band, in eV", "methods_and_checks": ["Plane-wave PAW calculations in VASP 6.6.1 (our patched build) of ordered supercells with the undoped lattice, on r²SCAN's structures (with rVV10 in a layered host), with no spin–orbit coupling. Our own script unfolds their bands onto the host's. The rise of the absorption edge, or of the Fermi level over the valence edge, missed our check: for 10 donors in oxides and GaN, HSE06's was always above the measured one, by a median of 0.24 eV, or 82%, and the meta-GGAs' by 0.23 to 0.29 eV. It had the right order in 39 of the 41 pairs of one lab's samples that differ by over 0.05 eV. Between two shapes of cell, for 120 donors and acceptors in r²SCAN, the dopant's effect on the Fermi level differed by a median of 0.006 eV (2% of its depth), and for one in ten by over 0.04 eV (9%). Its effect on the mass differed by under 4% of the mass for nine in ten. "], "members": [{"member": "V", "HSE06": 0.352, "r²SCAN": 0.319, "TASK": 0.329, "LAK": 0.329}, {"member": "Nb", "HSE06": 0.362, "r²SCAN": 0.328, "TASK": 0.339, "LAK": 0.339}, {"member": "Ta", "HSE06": 0.358, "r²SCAN": 0.325, "TASK": 0.336, "LAK": 0.335}], "agreement": {"margin": 0.03, "all methods": {"on_each_member's_sign": {"agree": 3, "disagree": 0}, "on_each_pair's_order": {"agree": 0, "disagree": 0, "too_close_to_tell": 3}}, "r²SCAN against HSE06": {"on_each_member's_sign": {"agree": 3, "disagree": 0}, "on_each_pair's_order": {"agree": 0, "disagree": 0, "too_close_to_tell": 3}, "mean_difference": -0.0333, "mean_absolute_difference_as_percent_of_the_mean_size": 9.3, "mean_absolute_difference_in_changes_between_members_as_percent_of_their_mean_size": null}, "TASK against HSE06": {"on_each_member's_sign": {"agree": 3, "disagree": 0}, "on_each_pair's_order": {"agree": 0, "disagree": 0, "too_close_to_tell": 3}, "mean_difference": -0.0227, "mean_absolute_difference_as_percent_of_the_mean_size": 6.3, "mean_absolute_difference_in_changes_between_members_as_percent_of_their_mean_size": null}, "LAK against HSE06": {"on_each_member's_sign": {"agree": 3, "disagree": 0}, "on_each_pair's_order": {"agree": 0, "disagree": 0, "too_close_to_tell": 3}, "mean_difference": -0.023, "mean_absolute_difference_as_percent_of_the_mean_size": 6.4, "mean_absolute_difference_in_changes_between_members_as_percent_of_their_mean_size": null}}}, {"quantity": "the holes' optical mass, in free electron masses", "methods_and_checks": ["Plane-wave PAW calculations in VASP 6.6.1 (our patched build) of ordered supercells with the undoped lattice, on r²SCAN's structures (with rVV10 in a layered host), with no spin–orbit coupling. Our own script unfolds their bands onto the host's. The masses missed our check against measured plasma energies: for 10 pairs of host and dopant, HSE06's median error was 32%, and the meta-GGAs' 19 to 34%. In HSE06, Mo in In₂O₃ got no mass, and counts as a miss. P in Ge was within 1%, Sn in In₂O₃ about 10% too light, C in GaAs 45% too heavy, and Nb in SrTiO₃ 65% too light. Two labs' masses for Al in ZnO themselves differ by a factor of 1.8. Between two shapes of cell, for 120 donors and acceptors in r²SCAN, the dopant's effect on the Fermi level differed by a median of 0.006 eV (2% of its depth), and for one in ten by over 0.04 eV (9%). Its effect on the mass differed by under 4% of the mass for nine in ten."], "members": [{"member": "V", "HSE06": 0.683, "r²SCAN": 0.764, "TASK": 0.734, "LAK": 0.742}, {"member": "Nb", "HSE06": 0.679, "r²SCAN": 0.756, "TASK": 0.726, "LAK": 0.734}, {"member": "Ta", "HSE06": 0.679, "r²SCAN": 0.756, "TASK": 0.726, "LAK": 0.734}], "agreement": {"margin": 0.05, "all methods": {"on_each_member's_sign": {"agree": 3, "disagree": 0}, "on_each_pair's_order": {"agree": 0, "disagree": 0, "too_close_to_tell": 3}}, "r²SCAN against HSE06": {"on_each_member's_sign": {"agree": 3, "disagree": 0}, "on_each_pair's_order": {"agree": 0, "disagree": 0, "too_close_to_tell": 3}, "mean_difference": 0.0783, "mean_absolute_difference_as_percent_of_the_mean_size": 11.5, "mean_absolute_difference_in_changes_between_members_as_percent_of_their_mean_size": null}, "TASK against HSE06": {"on_each_member's_sign": {"agree": 3, "disagree": 0}, "on_each_pair's_order": {"agree": 0, "disagree": 0, "too_close_to_tell": 3}, "mean_difference": 0.0483, "mean_absolute_difference_as_percent_of_the_mean_size": 7.1, "mean_absolute_difference_in_changes_between_members_as_percent_of_their_mean_size": null}, "LAK against HSE06": {"on_each_member's_sign": {"agree": 3, "disagree": 0}, "on_each_pair's_order": {"agree": 0, "disagree": 0, "too_close_to_tell": 3}, "mean_difference": 0.0563, "mean_absolute_difference_as_percent_of_the_mean_size": 8.3, "mean_absolute_difference_in_changes_between_members_as_percent_of_their_mean_size": null}}}, {"quantity": "the holes' optical mass over that of the undoped host's rigid bands with as many, less one, in %", "methods_and_checks": ["Plane-wave PAW calculations in VASP 6.6.1 (our patched build) of ordered supercells with the undoped lattice, on r²SCAN's structures (with rVV10 in a layered host), with no spin–orbit coupling. Our own script unfolds their bands onto the host's. Between two shapes of cell, for 120 donors and acceptors in r²SCAN, the dopant's effect on the Fermi level differed by a median of 0.006 eV (2% of its depth), and for one in ten by over 0.04 eV (9%). Its effect on the mass differed by under 4% of the mass for nine in ten."], "members": [{"member": "V", "HSE06": -1.0, "r²SCAN": 3.0, "TASK": 2.0, "LAK": 3.0}, {"member": "Nb", "HSE06": -2.0, "r²SCAN": 2.0, "TASK": 1.0, "LAK": 2.0}, {"member": "Ta", "HSE06": -2.0, "r²SCAN": 2.0, "TASK": 1.0, "LAK": 2.0}], "agreement": {"margin": 8.0, "all methods": {"on_each_member's_sign": {"agree": 0, "disagree": 0, "too_close_to_tell": 3}, "on_each_pair's_order": {"agree": 0, "disagree": 0, "too_close_to_tell": 3}}, "r²SCAN against HSE06": {"on_each_member's_sign": {"agree": 0, "disagree": 0, "too_close_to_tell": 3}, "on_each_pair's_order": {"agree": 0, "disagree": 0, "too_close_to_tell": 3}, "mean_difference": 4.0, "mean_absolute_difference_as_percent_of_the_mean_size": null, "mean_absolute_difference_in_changes_between_members_as_percent_of_their_mean_size": null}, "TASK against HSE06": {"on_each_member's_sign": {"agree": 0, "disagree": 0, "too_close_to_tell": 3}, "on_each_pair's_order": {"agree": 0, "disagree": 0, "too_close_to_tell": 3}, "mean_difference": 3.0, "mean_absolute_difference_as_percent_of_the_mean_size": null, "mean_absolute_difference_in_changes_between_members_as_percent_of_their_mean_size": null}, "LAK against HSE06": {"on_each_member's_sign": {"agree": 0, "disagree": 0, "too_close_to_tell": 3}, "on_each_pair's_order": {"agree": 0, "disagree": 0, "too_close_to_tell": 3}, "mean_difference": 4.0, "mean_absolute_difference_as_percent_of_the_mean_size": null, "mean_absolute_difference_in_changes_between_members_as_percent_of_their_mean_size": null}}}, {"quantity": "the lattice's mean linear strain over the dopants' density, in Å³", "methods_and_checks": ["r²SCAN+rVV10 in VASP 6.6.1 (our patched build): the stress of an ordered supercell, relaxed at the undoped lattice, over the host's stiffness. Against measured lattices, for 17 dopants in Si, Ge, diamond, GaAs, GaSb and two oxides, the median error in the strain over the dopants' density was 0.25 Å³, or 9%, with every sign right, which passed our check. In those oxides, Nb's in SrTiO₃ was 1% too large, and Sn's in In₂O₃ 37% too small. It has no layered host."], "members": [{"member": "V", "r²SCAN+rVV10": -3.02}, {"member": "Nb", "r²SCAN+rVV10": -0.98}, {"member": "Ta", "r²SCAN+rVV10": -1.05}]}, {"quantity": "the strain across c over the dopants' density, in Å³", "methods_and_checks": ["r²SCAN+rVV10 in VASP 6.6.1 (our patched build): the stress of an ordered supercell, relaxed at the undoped lattice, over the host's stiffness. Against measured lattices, for 17 dopants in Si, Ge, diamond, GaAs, GaSb and two oxides, the median error in the strain over the dopants' density was 0.25 Å³, or 9%, with every sign right, which passed our check. In those oxides, Nb's in SrTiO₃ was 1% too large, and Sn's in In₂O₃ 37% too small. It has no layered host."], "members": [{"member": "V", "r²SCAN+rVV10": 1.53}, {"member": "Nb", "r²SCAN+rVV10": 4.26}, {"member": "Ta", "r²SCAN+rVV10": 4.14}]}, {"quantity": "the strain along c over the dopants' density, in Å³", "methods_and_checks": ["r²SCAN+rVV10 in VASP 6.6.1 (our patched build): the stress of an ordered supercell, relaxed at the undoped lattice, over the host's stiffness. Against measured lattices, for 17 dopants in Si, Ge, diamond, GaAs, GaSb and two oxides, the median error in the strain over the dopants' density was 0.25 Å³, or 9%, with every sign right, which passed our check. In those oxides, Nb's in SrTiO₃ was 1% too large, and Sn's in In₂O₃ 37% too small. It has no layered host."], "members": [{"member": "V", "r²SCAN+rVV10": -12.1}, {"member": "Nb", "r²SCAN+rVV10": -11.46}, {"member": "Ta", "r²SCAN+rVV10": -11.43}]}, {"quantity": "the scattering potential for holes, in eV Å³", "methods_and_checks": ["Plane-wave PAW calculations in VASP 6.6.1 (our patched build) of ordered supercells with the undoped lattice, on r²SCAN's structures (with rVV10 in a layered host), with no spin–orbit coupling. Our own script unfolds their bands onto the host's. The array folds host states near the valence edge onto each other, and the dopant's self-consistent potential mixes them. The scattering potential is the root-mean-square matrix element between those that first become nearly level, about 0.52 eV from the edge and 0.57 Å⁻¹ apart, times the cell's volume. Where a second band is nearly level at the same wavevector, the mean includes the element with it too, which may be zero by symmetry. In the Born approximation the rate of scattering between them goes as its square. It isn't a mobility, and says nothing of scattering between other states. It's left out where the dopant mixes them strongly with further levels. It hasn't been checked against measurements."], "members": [{"member": "V", "HSE06": 110.0, "r²SCAN": 94.0, "TASK": 100.0, "LAK": 96.0}, {"member": "Nb", "HSE06": 110.0, "r²SCAN": 87.0, "TASK": 94.0, "LAK": 87.0}, {"member": "Ta", "HSE06": 110.0, "r²SCAN": 94.0, "TASK": 100.0, "LAK": 97.0}], "agreement": {"margin": 10.0, "all methods": {"on_each_member's_sign": {"agree": 3, "disagree": 0}, "on_each_pair's_order": {"agree": 0, "disagree": 0, "too_close_to_tell": 3}}, "r²SCAN against HSE06": {"on_each_member's_sign": {"agree": 3, "disagree": 0}, "on_each_pair's_order": {"agree": 0, "disagree": 0, "too_close_to_tell": 3}, "mean_difference": -18.3, "mean_absolute_difference_as_percent_of_the_mean_size": 16.7, "mean_absolute_difference_in_changes_between_members_as_percent_of_their_mean_size": null}, "TASK against HSE06": {"on_each_member's_sign": {"agree": 3, "disagree": 0}, "on_each_pair's_order": {"agree": 0, "disagree": 0, "too_close_to_tell": 3}, "mean_difference": -12.0, "mean_absolute_difference_as_percent_of_the_mean_size": 10.9, "mean_absolute_difference_in_changes_between_members_as_percent_of_their_mean_size": null}, "LAK against HSE06": {"on_each_member's_sign": {"agree": 3, "disagree": 0}, "on_each_pair's_order": {"agree": 0, "disagree": 0, "too_close_to_tell": 3}, "mean_difference": -16.7, "mean_absolute_difference_as_percent_of_the_mean_size": 15.2, "mean_absolute_difference_in_changes_between_members_as_percent_of_their_mean_size": null}}}]}